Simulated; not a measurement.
{"property": "capture of carriers at a defect's level", "host": "rutile TiO₂", "formula": "TiO2", "space_group": "P4_2/mnm", "defect": "Mn on a site of Ti", "symbol": "Mn_Ti", "level": "(-1/-2)", "series": ["Capture at the levels of Mn_Ti in rutile TiO₂", "Capture at the (-1/-2) level of Mn_Ti in rutile TiO₂, alone and with a neighbouring defect", "Capture at the (-1/-2) level of defects on a site of Ti in rutile TiO₂", "Capture at the (-1/-2) level of Mn on a cation's site, in several hosts"], "method": "Every value is calculated by DFT, and not measured, in our plane-wave PAW DFT code. Each is under its method's name: the screened hybrid HSE06; DD-r²SCAN, which is r²SCAN with a share of 1/ε∞ = 0.143 of unscreened exact exchange; the middle-range hybrid HISS; or plain r²SCAN, whose gap is too narrow. The cell has 144 sites, on r²SCAN's lattice, with one mean-value k-point and smooth cutoffs centred on 510 eV (HSE06 and HISS) and 540 eV (DD-r²SCAN and r²SCAN). Each charge's start came from a search of many sites, shapes and spins in r²SCAN and HSE06. HSE06 relaxed those starts. To find two states that a downhill path joins, one charge's structure is then given the other charge and relaxed. Each method relaxed both states at those spins, and followed each along the line through the minima, with closed shells kept unpolarised. Lower electronic states were searched for at both minima's structures, and not at the other points. The points take a looser SCF tolerance than the default, which moved a test's energy by under 0.2 meV. Where the carrier leaves its orbital on the defect, the difference of the two curves is extended as a straight line. Levels have Kumagai and Oba's correction (Phys. Rev. B 89, 195205), and count from that method's own band edges. The ions beyond the cell are added, as a second vibration that a point charge displaces, to the relaxation energies, Huang–Rhys factors, light, barriers and cross-sections. Cross-sections follow Alkauskas, Yan and Van de Walle (Phys. Rev. B 90, 075202), on each method's anharmonic curves. All take HSE06's electron–phonon coupling with the bands within 26 meV of the edge, uncorrected for the cell's charge, and a point charge's Sommerfeld factor at HSE06's harmonic mean mass. That analysis is by our own code. There is no spin–orbit coupling, dispersion term, vibrational entropy or narrowing of the gap by vibrations.", "lab_check": {"result": "This kind missed most of the marks that were set before it was compared with measurements. Only its levels passed. The figures are HSE06's, mostly for Si, Ge and GaN, and no gate oxide or silicon nitride was checked.", "levels": "Passed in HSE06 and DD-r²SCAN, and missed in the other two. 55 of 57 were found, and missed by 0.13 eV on average (10% of the gap), and by up to 0.67. DD-r²SCAN's missed by 0.13, HISS's by 0.18 and r²SCAN's by 0.28. Differences within a host missed by 0.14 eV, which is 90% of their mean size, though those over 0.2 eV had the right sign in 93% of pairs. The only three in oxides (Ga₂O₃ and ZnO) were all about 0.4 eV too shallow (34 to 71% of their depth). HSE06's gaps of GaN and AlN are 8% too narrow, and the other hybrids' 5 to 16% too wide. Oxides' gaps may be further off.", "relaxation_energies": "Missed. 20 were too large by 0.17 eV on average (53% of the measured mean), as an offset and not a factor, and the other hybrids' were larger still. In GaN about 0.07 eV of that comes from how the measured ones are defined. Changes within a host were good to 28%, and those over 0.1 eV had the right sign in 96% of pairs. Ten phonon energies were 37% too low, largely as they leave out the ions beyond the cell.", "light": "Missed. All 16 energies were too low, by 0.45 eV on average (17%; DD-r²SCAN's missed by 12% and HISS's by 11%) and by up to 1.3 in ZnO, though changes over 0.2 eV within a host all had the right sign. Ten widths in GaN were within 11% on average, but their order was unreliable.", "cross_sections": "Missed badly. 30 of 44 got a value. The 16 that release under three times their relaxation energy were off by a median factor of 10, and by up to 10⁵. The other 14 were off by a median factor of about 6,000, and by up to 10¹⁰ or more, nearly all too low, as were all 7 at attractive centres.", "barriers": "Missed. The cross-sections' own had a value for only 11, which missed by 0.02 eV on average, or as much as their size. Of the 16 classical barriers on the curves, 8 were under 0.1 eV, and the rest were 0.12 to 2.3 eV. So a high barrier or a small cross-section here doesn't show that the real capture is slow."}, "known_error": "A random sample, of 69 levels of 25 defects, was repeated in HSE06 in a cell about twice as large, at one k-point. In gaps over 2 eV the levels moved by 0.3% of the gap on average, the relaxation energies by 1.5% of their mean and the barriers by 5% of theirs. In narrower gaps those were 1.3%, 7% and 27%, the last mostly in a few cases. Cross-sections typically moved under twofold, but at worst by over 10⁵ (in Ge). By the later, fuller set of those repeats, about one in nine distances between the minima, and one in seven Huang–Rhys factors, moved by 10% or more. Searching 26 crossings in all coordinates changed their barriers by about 20% of their mean, and lowered 5 by over 0.1 eV. In a small cell, VASP's HSE06 repeated 172 sums of the two relaxation energies to 0.3% of their mean in the wider gaps, and to 0.5% in the narrower. In one more it ended in another electronic state, and was 55% higher. A barrier that rests on an extended curve is rough. Searching 47 defects again, with three times the random moves, found a state that was over 0.1 eV lower at 5 of their 154 stable charges (3%), all in oxides.", "definitions": "Q is the mass-weighted distance along the straight line from the higher charge's minimum (x = 0) to the lower's (x = 1). A charge's relaxation energy is its energy at the other's structure above its own minimum. Its phonon energy is from the cell's curvature along Q about that minimum, and its Huang–Rhys factor counts the phonons in its relaxation. A barrier on the curves is the least classical energy at which the two states meet, with the carrier at its band's edge. Tunnelling or a crossing off the line can make a real activation energy far lower, and a repulsive centre's field adds to it. Marcus's is (released − λ)²/4λ, for the mean relaxation energy λ, where the two are within twofold. A capture is inverted if it releases more than the final charge's relaxation energy. Light's energies are vertical ones, between the level and that band's edge. They're given where they lie in the gap and both charges keep the carrier on the defect, and don't show that it glows. A width is at half height, for a Gaussian. It takes one vibration along the line for all those in the cell, and so is narrower than they would give wherever soft and stiff ones both take part. A cross-section is for direct capture by many phonons alone, into one final structure, and is the coefficient over √(3kT/m), with the density-of-states mass. It leaves out capture through excited or hydrogen-like states, other vibrations, Auger capture and light, so a real one can be far larger. The carrier is taken to be in its band, though many oxides trap holes by themselves. A host's atom between the sites, with an empty site beside it, has sometimes just swung aside by about 1 Å, with its bonds whole. A small v is a vacancy.", "notes_with_values_in_HSE06_unless_they_name_another_method": ["This host has a very soft polar vibration, so its values depend more than most on the cell and the lattice.", "In this host HSE06 traps a hole with no defect, about 0.23 eV from its band's edge, and an electron about 0.21 eV from its own. So a defect binds one only by as much as its level is deeper than that.", "Some of these results are doubtful; see the notes after them."], "band_gap_eV": {"HSE06": 3.42, "DD-r²SCAN": 3.47, "HISS": 4.16, "r²SCAN": 2.22}, "level_above_valence_band_eV": {"HSE06": 2.38, "DD-r²SCAN": 2.43, "HISS": 2.75, "r²SCAN": 1.91}, "distance_between_the_minima_u½Å": {"HSE06": 2.79, "DD-r²SCAN": 2.3, "HISS": 2.15, "r²SCAN": 1.82}, "longest_move_of_an_atom_Å": {"HSE06": 0.18, "DD-r²SCAN": 0.17, "HISS": 0.18, "r²SCAN": 0.14}, "part_of_each_relaxation_energy_from_ions_beyond_the_cell_eV": 0.26, "states": [{"charge": -1, "net_spin_μB": 4, "structure_in_HSE06": "One Mn lies on a 6-fold site of Ti, with 6 O at 1.94 to 2.10 Å.", "relaxation_energy_eV": {"HSE06": 1.3, "DD-r²SCAN": 1.22, "HISS": 1.48, "r²SCAN": 0.94}, "phonon_energy_meV": {"HSE06": 36, "DD-r²SCAN": 42, "HISS": 51, "r²SCAN": 44}, "Huang_Rhys_factor": {"HSE06": 32.0, "DD-r²SCAN": 26.0, "HISS": 27.0, "r²SCAN": 18.0}}, {"charge": -2, "net_spin_μB": 5, "structure_in_HSE06": "One Mn lies on a 6-fold site of Ti, with 6 O at 2.07 to 2.11 Å.", "relaxation_is_a_rough_one_from_an_extended_curve_in": "DD-r²SCAN and r²SCAN", "relaxation_energy_eV": {"HSE06": 1.22, "DD-r²SCAN": 1.15, "HISS": 1.48, "r²SCAN": 0.83}, "phonon_energy_meV": {"HSE06": 33, "DD-r²SCAN": 38, "HISS": 46, "r²SCAN": 39}, "Huang_Rhys_factor": {"HSE06": 32.0, "DD-r²SCAN": 26.0, "HISS": 29.0, "r²SCAN": 18.0}}], "electron_capture": {"reaction": "Mn_Ti(-1) + e⁻ → Mn_Ti(-2)", "centre": "repulsive", "energy_released_eV": {"HSE06": 1.04, "DD-r²SCAN": 1.04, "HISS": 1.4, "r²SCAN": 0.31}, "barrier_rests_on_an_extended_curve_in": "HSE06, DD-r²SCAN and r²SCAN", "barrier_on_the_curves_eV": {"HSE06": 0.01, "DD-r²SCAN": 0.0, "HISS": 0.0, "r²SCAN": 0.09}, "Marcus's_barrier_eV": {"HSE06": 0.01, "DD-r²SCAN": 0.0, "HISS": 0.0, "r²SCAN": 0.09}, "absorbed_light_that_frees_the_carrier_eV": {"HSE06": 2.34, "DD-r²SCAN": 2.27, "HISS": 2.88, "r²SCAN": 1.25}, "direct_multiphonon_cross_section_at_300_K_cm²": {"HSE06": 1.4e-15, "DD-r²SCAN": 1.3e-15, "HISS": 1e-15, "r²SCAN": 4.1e-17}, "its_range_among_the_hybrids_in_decades": 0.1, "in_HSE06": {"coupling_eV_per_u½Å": 0.014, "coupling_taken_at": "Mn_Ti(-2)", "Sommerfeld_factor_at_300_K": 0.88, "coefficient_at_300_K_cm³_per_s": 1.7e-08, "cross_section_cm²": {"150 K": 2e-15, "450 K": 1.1e-15}, "its_activation_energy_near_300_K_eV": -0.02}}, "hole_capture": {"reaction": "Mn_Ti(-2) + h⁺ → Mn_Ti(-1)", "centre": "attractive", "energy_released_eV": {"HSE06": 2.38, "DD-r²SCAN": 2.43, "HISS": 2.75, "r²SCAN": 1.91}, "barrier_rests_on_an_extended_curve_in": "HSE06, DD-r²SCAN, HISS and r²SCAN", "Marcus's_barrier_eV": {"HSE06": 0.25, "DD-r²SCAN": 0.32, "HISS": 0.27, "r²SCAN": 0.29}, "emitted_light_eV": {"HSE06": 1.08, "DD-r²SCAN": 1.21, "HISS": 1.27, "r²SCAN": 0.97}, "its_width_at_0_K_eV": {"HSE06": 0.55, "DD-r²SCAN": 0.57, "HISS": 0.65, "r²SCAN": 0.54}, "doubts_on_the_cross_section": "The coupling along the line is very weak, as it is where symmetry forbids it, so other vibrations, or a band just past the edge, may carry the capture. An attractive centre often captures much faster through its hydrogen-like states.", "direct_multiphonon_cross_section_at_300_K_cm²": {"HSE06": 1.4e-22, "DD-r²SCAN": 3.6e-23, "HISS": 5.2e-23, "r²SCAN": 1.7e-22}, "its_range_among_the_hybrids_in_decades": 0.6, "in_HSE06": {"coupling_eV_per_u½Å": 0.0001, "coupling_taken_at": "Mn_Ti(-2)", "Sommerfeld_factor_at_300_K": 1.6, "coefficient_at_300_K_cm³_per_s": 1e-15, "cross_section_cm²": {"150 K": 4.9e-23, "450 K": 3.8e-22}, "its_activation_energy_near_300_K_eV": 0.06}}, "agreement_between_methods": {"the_level_lies": {"in the gap's upper half": "HSE06, DD-r²SCAN, HISS and r²SCAN"}, "the_lower_barrier_on_the_curves_is": {"the electron's": "HSE06, DD-r²SCAN, HISS and r²SCAN"}, "the_electron's_capture_is": {"not inverted": "HSE06, DD-r²SCAN, HISS and r²SCAN"}, "the_hole's_capture_is": {"inverted": "HSE06, DD-r²SCAN, HISS and r²SCAN"}, "range_of_λ_among_the_hybrids_as_percent_of_its_mean": 22}, "atoms_in_HSE06": {"orbital_that_takes_the_carrier": "By Löwdin's projections at x = 0.5 and one k-point, which can make like atoms differ, it has 51% on Mn1 (mostly d), 8% on O4 (mostly p), 7% on O3 (mostly p), 7% on O1 (mostly p) and 7% on O2 (mostly p), and 1% on the half of the atoms that is furthest from the defect.", "bonds_and_near_distances_that_change_most_Å_from_-1_to_-2": ["Ti4–O3 2.036 → 1.854", "Ti3–O4 2.018 → 1.837", "O1–Mn1 1.941 → 2.112", "O2–Mn1 1.942 → 2.112", "O3–Mn1 1.943 → 2.112", "O4–Mn1 1.944 → 2.112"], "columns": "atom | place at x = 0, in Å from the defect's middle | move to x = 1, in Å | moments at x = 0 and 1, in μB | Bader charges likewise", "nearest_atoms": ["Mn1 | 0.00 0.00 0.00 | 0.00 0.00 0.00 | 3.62 4.41 | 1.92 1.62", "O1 | 0.89 -0.89 -1.48 | 0.06 -0.06 -0.16 | 0.02 0.04 | -1.21 -1.21", "O2 | -0.89 0.89 1.48 | -0.06 0.05 0.15 | 0.02 0.04 | -1.21 -1.21", "O3 | -0.89 0.90 -1.48 | -0.06 0.05 -0.16 | 0.02 0.04 | -1.20 -1.21", "O4 | 0.90 -0.89 1.48 | 0.05 -0.06 0.16 | 0.02 0.04 | -1.20 -1.21", "O5 | -1.48 -1.48 0.00 | 0.01 0.01 0.00 | 0.04 0.03 | -1.18 -1.20", "O6 | 1.48 1.48 0.00 | -0.01 -0.01 0.00 | 0.04 0.03 | -1.18 -1.20", "Ti1 | 2.26 -2.22 -1.47 | -0.01 -0.01 0.00 | 0.01 0.03 | 2.45 2.43", "Ti2 | -2.24 2.27 1.47 | 0.00 0.00 0.00 | 0.01 0.03 | 2.45 2.44", "Ti3 | 2.34 -2.30 1.47 | -0.09 0.06 0.00 | 0.01 0.03 | 2.45 2.43", "Ti4 | -2.30 2.37 -1.47 | 0.06 -0.10 0.00 | 0.01 0.03 | 2.45 2.44"]}, "curves_in_HSE06": {"columns": "x | Q in u½Å | the cell's energy in eV above its own minimum, of Mn_Ti(-1) | of Mn_Ti(-2). Brackets mark a point that the curve leaves out, as one charge's electrons are changing their state there or before it, and a dash one that wasn't obtained.", "points": ["-1.27 | -3.55 | 2.634 | –", "-0.97 | -2.71 | 1.430 | –", "-0.67 | -1.87 | 0.627 | –", "-0.35 | -0.98 | 0.161 | (1.126)", "0.00 | 0.00 | 0.000 | (0.967)", "0.25 | 0.70 | 0.073 | 0.563", "0.50 | 1.40 | 0.280 | 0.253", "0.75 | 2.09 | 0.606 | 0.064", "1.00 | 2.79 | 1.044 | 0.000", "1.37 | 3.83 | (1.733) | 0.146", "1.75 | 4.88 | – | 0.613", "2.11 | 5.90 | – | 1.417", "2.48 | 6.94 | – | 2.620"]}, "host_crystal": {"primitive_cell_Å": ["0.0000 0.0000 2.9532", "4.5962 0.0000 0.0000", "0.0000 4.5962 0.0000"], "supercell_matrix": [[3, 0, 2], [-3, 2, 0], [-3, 0, 2]], "nearest_image_Å": 12.8, "means_over_directions_in_r²SCAN": {"optical_permittivity": 7.0, "static_permittivity": 562.0, "mean_longitudinal_optical_phonon_meV": 95}, "masses_of_one_band_and_valley_in_HSE06": {"electron": {"density_of_states": 0.89, "harmonic_mean": 0.84}, "hole": {"density_of_states": 2.6, "harmonic_mean": 2.6}}}, "notes_on_the_results": {"notes_with_values_in_HSE06_unless_they_name_another_method": ["In HSE06 and r²SCAN the carrier changes its orbital on the defect between the minima. The curves keep to one orbital, so barriers beyond that change are less sure."]}, "run_times": ["HSE06 relaxation and search for lower electronic states in our DFT code, 3 runs (144 atoms): 33 to 44 s each on one H100.", "HSE06 in our DFT code: both charges' relaxations, the points of both curves, and the searches for lower electronic states (144 atoms): 178 s on one H100.", "HSE06 relaxation of the perfect supercell, and band edges in the primitive cell, in our DFT code (144 atoms): 18 s on one H200.", "HSE06 electron–phonon couplings with the band edges in our DFT code (144 atoms): 81 s on one H100.", "DD-r²SCAN in our DFT code: both charges' relaxations, the points of both curves, and the searches for lower electronic states (144 atoms): 244 s on one H100.", "DD-r²SCAN relaxation of the perfect supercell, and band edges in the primitive cell, in our DFT code (144 atoms): 30 s on one H200.", "HISS in our DFT code: both charges' relaxations, the points of both curves, and the searches for lower electronic states (144 atoms): 277 s on one H100.", "HISS relaxation of the perfect supercell, and band edges in the primitive cell, in our DFT code (144 atoms): 29 s on one H100.", "r²SCAN in our DFT code: both charges' relaxations, the points of both curves, and the searches for lower electronic states (144 atoms): 1,515 s on 32 vCPUs (AMD EPYC 9755).", "r²SCAN relaxation of the perfect supercell, and band edges in the primitive cell, in our DFT code (144 atoms): 14 s on 32 vCPUs (AMD EPYC)."]}